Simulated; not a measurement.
{"formula": "Cr3O4", "space_group": "I4_1/amd", "property": "lattice thermal conductivity", "of": {"temperature_K": 300}, "method": {"name": "the phonons' Boltzmann equation with three-phonon, four-phonon and isotope scattering but none by spins, and wave-like tunnelling between branches, on forces from r²SCAN+U", "program": "The DFT code, phono3py 4.13 and FourPhonon 1.3, with our own scripts for the force constants", "known_error": "In our test of r²SCAN near 300 K on 44 crystals that are bonded in three dimensions, it lay typically 13% above single crystals' measured values and 50% above polycrystals', and one in ten was off by a factor of 2. None of those was a metal or a magnet, or held hydrogen."}, "notes": ["The conductivity is a mean over directions, for the perfect lattice as it is at 0 K, whether or not that survives to this temperature.", "The force constants were fitted to the forces in 72 randomly displaced supercells, with Born charges found by perturbation theory with PBEsol+U, on the crystal as relaxed in that, with a U of 2.8 eV on Cr.", "The strongest bonds set the cubic forces' share, which says little of a loosely held atom.", "The carriers' medians are weighted by the heat that each mode carries, and that of the free path needn't be the product of the other two. These medians follow whichever modes still carry the heat, so more scattering can raise them.", "Branches are counted from the lowest at each wavevector.", "The phonons' mesh has 490 wavevectors, and a listed mode's share of the heat is that of all its equivalent wavevectors together. The modes nearest Γ also stand for the longer waves that the mesh misses, so their shares, and those of the lowest frequencies, depend on the mesh.", "Tunnelling between branches is in the conductivity, and is left out of the shares of the heat and of the medians.", "An element's sites are numbered in the order in which the structure lists them.", "The heat capacity and the diffusivity too are the vibrations' alone.", "Wavevectors q are in the reciprocal axes of the conventional cell.", "The remaining notes are on the crystal's structure and ground state.", "In our tests on oxides, the gap in r²SCAN with a U missed measured ones by 0.5 eV on average, and was about as often too wide as too narrow.", "r²SCAN+U can choose the wrong magnetic order, or give one to a crystal that really has none."], "caution": "The crystal's structure or ground state is in some doubt; see the notes after the results.", "structure": {"origin_choice": 2, "cell": {"a": 6.201, "c": 7.571}, "sites": [["Cr", "4a", 0, 0.75, 0.125], ["Cr", "8d", 0, 0, 0.5], ["O", "16h", 0, 0.0443, 0.2391]], "relaxed_in": "r²SCAN+U (U = 1 eV on Cr)", "starting_structure": "a calculated one from the Open Quantum Materials Database"}, "values": {"conductivity_W_per_m_K": 17, "conductivity_by_axis_W_per_m_K": {"a": 18, "b": 18, "c": 16}, "isotopically_pure_conductivity_W_per_m_K": 17, "conductivity_in_100_nm_grains_W_per_m_K": 8.1, "conductivity_by_axis_within_one_100_nm_grain_W_per_m_K": {"a": 9.3, "b": 9.3, "c": 5.8}, "frequency_below_which_heat_is_carried_in_100_nm_grains_cm-1": {"50%": 134, "90%": 271}, "percent_of_heat_by_the_lowest_three_branches_in_100_nm_grains": 49, "lattice_thermal_diffusivity_mm2_per_s": 5.9, "isochoric_heat_capacity_MJ_per_m3_K": 2.95, "heat_carriers": {"median_free_path_nm": 120, "median_speed_km_per_s": 3.8, "median_lifetime_ps": 25, "percent_of_heat_capacity_that_carries_half_the_heat": 0.38}, "frequency_below_which_heat_is_carried_cm-1": {"50%": 62, "90%": 222}, "percent_of_heat_by_frequency_cm-1": {"0 to 50": 44, "50 to 100": 21, "100 to 150": 14, "150 to 200": 9, "200 to 250": 6, "250 to 300": 3, "over 300": 4}, "percent_of_heat_by_branch": {"1": 20, "2": 36, "3": 17, "4": 4, "5": 8, "6": 2, "7 to 42": 13}, "modes_that_carry_the_most_heat": [{"branch": 2, "at": "q = (1/7, 0, 0)", "equivalent_wavevectors": 4, "frequency_cm-1": 30, "speed_km_per_s": 4.0, "lifetime_ps": 270, "percent_of_heat": 10.0}, {"branch": 2, "at": "q = (1/7, 0, 1/5)", "equivalent_wavevectors": 8, "frequency_cm-1": 45, "speed_km_per_s": 3.8, "lifetime_ps": 110, "percent_of_heat": 6.9}, {"branch": 1, "at": "q = (1/7, 0, 0)", "equivalent_wavevectors": 4, "frequency_cm-1": 29, "speed_km_per_s": 3.8, "lifetime_ps": 200, "percent_of_heat": 6.8}, {"branch": 2, "at": "q = (0, 0, 1/5)", "equivalent_wavevectors": 2, "frequency_cm-1": 34, "speed_km_per_s": 3.8, "lifetime_ps": 290, "percent_of_heat": 5.8}, {"branch": 1, "at": "q = (0, 0, 1/5)", "equivalent_wavevectors": 2, "frequency_cm-1": 34, "speed_km_per_s": 3.8, "lifetime_ps": 290, "percent_of_heat": 5.8}, {"branch": 2, "at": "q = (1/7, 1/7, 0)", "equivalent_wavevectors": 4, "frequency_cm-1": 41, "speed_km_per_s": 3.8, "lifetime_ps": 100, "percent_of_heat": 3.1}, {"branch": 3, "at": "q = (0, 0, 1/5)", "equivalent_wavevectors": 2, "frequency_cm-1": 50, "speed_km_per_s": 5.4, "lifetime_ps": 64, "percent_of_heat": 2.6}, {"branch": 3, "at": "q = (1/7, 0, 1/5)", "equivalent_wavevectors": 8, "frequency_cm-1": 81, "speed_km_per_s": 6.3, "lifetime_ps": 15, "percent_of_heat": 2.6}], "heat_capacity_weighted_anharmonic_linewidth_percent_of_frequency": 1.4, "cubic_forces_at_classical_thermal_displacements_percent_of_harmonic": 16, "four_phonon_percent_of_heat_carrying_phonons_scattering": 5, "tunnelling_percent_of_conductivity": 3}, "ground_state": {"method": "r²SCAN+U", "program": "dft", "energy_above_hull_meV_per_atom": 81, "magnetic_order": "antiferromagnetic", "kind_of_order_is_decided_in_this_method": false}, "notes_on_the_results": {"notes": ["The forces are those of the antiferromagnetic state that was calculated, at 0 K. Its spins or orbitals then have less symmetry than the crystal, so the fit averages the force constants over their domains, and misses the harmonic forces by 3.3%. Heat that the spins carry is left out, and so is their scattering of phonons. That scattering would lower the lattice's part, above all where the spins are disordered. In our test at 300 K, MnF₂, MnO and MnTe, and NiO and Fe₂O₃ with a U, came out at 0.7 to 1.4 times their measured conductivities, but Cr₂O₃ at 3.4 times.", "The conductivity would be 6% higher without four-phonon scattering, and unchanged in the relaxation-time approximation.", "Our own correction for the longest sound waves, which phono3py's mesh samples poorly, gives 20% of the conductivity.", "The grains' walls are taken to scatter every phonon. The conductivity in grains includes 0.47 W/(m K) of tunnelling, which was calculated again with the walls' scattering added to the modes' widths. The values by axis within one grain include tunnelling.", "By the fitted force constants, the lowest optical mode at Γ is 99 cm⁻¹, moving the atoms mostly along c, with 85% of its kinetic energy on Cr (69% on Cr1 and 16% on Cr2) and 15% on O; and the lowest mode of the waves that double the cell, at q = (1/2, 0, 1/2), is 71 cm⁻¹, moving the atoms mostly along c, with 87% of its kinetic energy on Cr (64% on Cr1 and 22% on Cr2) and 13% on O. A mode can be low because its atoms are heavy, so these shares needn't show which atom is held most loosely.", "A separate calculation of its harmonic spectrum, by frozen waves, found no imaginary mode at its own wavevectors.", "The remaining notes are on the crystal's structure and ground state.", "The lowest calculated mixture of competing phases rests on the fitted energy of Cr, with which that metal's compounds are usually off by 0.1 eV for each of its atoms, and seldom by over 0.3. Alloys and other metal-rich compounds of Cr are left out in r²SCAN+U, and one of them might lower the mixture.", "The magnetic order is undecided, since the states that were compared may fill their orbitals differently.", "In its magnetic order, a distortion shifts atoms by up to 0.03 Å, which is averaged out in the structure that is given."]}, "run_times": {"this_property": ["Drawing of randomly displaced supercells: 1 s on 4 vCPUs (AMD EPYC).", "r²SCAN+U single point, 76 runs (spin-polarised): from 23 s (56 atoms, 2×2×2 k-mesh) to 3.0 min (70 atoms, 12 k-points) on 16 vCPUs, summing to 84 min.", "PBEsol+U single point, 5 runs (14 atoms, spin-polarised): from 11 s (45 k-points, light settings) to 48 s (7×7×7 k-mesh) on 4 vCPUs (Intel Xeon), summing to 1.7 min.", "PBEsol+U search for the lowest filling of the orbitals, 2 runs (14 atoms, 16 k-points, spin-polarised, light settings): 9 to 19 s each on 4 vCPUs (Intel Xeon).", "PBEsol+U relaxation (14 atoms, 75 k-points, spin-polarised, 6 steps): 48 s on 4 vCPUs (Intel Xeon).", "PBEsol+U single point with band energies, 2 runs (14 atoms, 7×7×7 k-mesh, spin-polarised): 24 s (bands at 65 k-points) and 30 s (bands at 96 k-points) on 16 vCPUs (Intel Xeon).", "PBEsol+U DFPT permittivity and Born charges with their ground state (14 atoms, 5×5×5 k-mesh, further k-points of its own for the field's response, spin-polarised): 93 s on 16 vCPUs (Intel Xeon).", "phono3py and FourPhonon, phonon Boltzmann transport with three-phonon scattering and randomly sampled four-phonon processes, after a fit of force constants to given forces (14 atoms, 490 three-phonon q-points): 2.6 min on 16 vCPUs (AMD EPYC).", "Together these used 24 vCPU-hours."]}}